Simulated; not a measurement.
{"material": "amorphous Ge₂₆Te₄₉S₂₅", "nominal_atomic_percent": {"Ge": 26.0, "S": 25.0, "Te": 49.0}, "how_its_cells_were_made": "A learned potential (a NEP) cooled 6 melts of about 100 atoms (starting temperature 1200 K) at 0.7 K/ps, under 0.3 GPa, and another, PET-MAD, annealed them. VASP, in r²SCAN+rVV10 without spin, then relaxed each glass's atoms and volume at 0 K. The melts were cooled under a load, which was chosen to bring six trial glasses near their measured densities. So fast a quench leaves more disorder than a real glass has, and the composition may really crystallise or unmix.", "cell": "Number 1 of 6. One cell's values scatter about the glass's.", "atoms_in_the_cell": {"Ge": 26, "S": 25, "Te": 49}, "structure": {"method": "A learned potential's quench, last relaxed in r²SCAN+rVV10 by our DFT code.", "cubic_cell_side_angstrom": 14.712, "positions_angstrom": {"Ge": [[7.15, 3.34, 7.22], [7.09, 12.8, 7.07], [0.63, 11.45, 4.81], [7.98, 11.8, 9.27], [10.33, 12.85, 5.46], [12.98, 6.68, 12.31], [12.09, 2.97, 2.51], [9.7, 8.43, 9.17], [14.7, 11.35, 8.26], [10.57, 7.01, 6.37], [12.09, 3.11, 13.89], [10.11, 9.29, 3.51], [0.46, 9.52, 11.18], [4.5, 10.7, 7.97], [8.26, 7.78, 6.11], [9.61, 4.94, 9.08], [2.41, 1.93, 10.73], [4.71, 14.63, 1.99], [4.86, 1.21, 13.09], [5.25, 2.96, 3.98], [1.03, 9.53, 2.43], [1.06, 5.38, 10.24], [4.53, 11.29, 1.06], [7.72, 10.12, 0.23], [6.81, 13.37, 14.38], [11.15, 13.61, 8.8]], "S": [[6.87, 14.22, 1.73], [10.89, 4.93, 7.19], [13.7, 11.03, 6.27], [9.91, 6.63, 10.48], [13.6, 3.07, 0.82], [10.63, 11.87, 7.43], [3.59, 12.73, 2.45], [1.84, 9.55, 4.55], [4.92, 12.32, 13.83], [7.38, 2.43, 3.59], [8.54, 9.73, 5.02], [3.82, 1.25, 0.39], [14.53, 11.43, 2.7], [7.49, 5.21, 8.46], [0.16, 9.25, 8.97], [13.67, 6.41, 10.2], [4.29, 0.92, 3.92], [11.43, 8.48, 7.77], [6.92, 0.35, 12.93], [6.41, 10.54, 2.0], [3.55, 0.18, 11.6], [8.29, 13.76, 5.43], [5.71, 11.24, 6.17], [7.69, 8.58, 8.15], [8.58, 12.07, 14.13]], "Te": [[12.28, 14.62, 5.28], [4.68, 3.67, 6.41], [6.93, 4.78, 0.57], [11.35, 1.23, 7.6], [14.09, 7.59, 1.7], [8.82, 3.63, 5.16], [14.36, 14.53, 14.0], [5.63, 11.27, 10.28], [1.01, 2.65, 3.8], [1.39, 5.71, 7.5], [11.77, 13.99, 13.07], [4.16, 3.67, 9.95], [10.3, 1.22, 14.47], [5.42, 14.66, 7.7], [10.92, 5.49, 14.07], [13.39, 12.92, 10.01], [4.47, 7.7, 10.29], [11.79, 7.35, 4.15], [9.81, 10.46, 10.67], [4.85, 8.22, 4.11], [13.15, 2.94, 11.55], [2.8, 9.44, 0.46], [1.37, 1.16, 8.47], [1.71, 11.78, 11.61], [7.49, 1.36, 8.88], [2.17, 7.55, 11.92], [0.58, 0.12, 2.91], [5.3, 7.08, 0.13], [3.98, 8.11, 7.65], [9.95, 4.25, 1.87], [2.43, 12.45, 8.18], [5.14, 3.8, 12.54], [1.7, 13.74, 5.34], [9.16, 13.81, 10.57], [10.96, 11.69, 3.21], [6.92, 6.37, 4.42], [10.16, 2.8, 10.35], [14.6, 3.49, 8.15], [2.89, 6.24, 4.09], [12.93, 9.35, 12.51], [8.32, 4.46, 12.93], [11.06, 0.55, 2.65], [9.53, 8.5, 1.09], [3.91, 4.52, 2.23], [6.57, 8.7, 13.06], [13.27, 3.55, 4.73], [0.35, 6.28, 14.17], [1.08, 3.15, 12.68], [0.78, 12.08, 14.21]]}}, "density": {"method": "The volume that VASP's r²SCAN+rVV10 gave after the learned potential's quench.", "known_error": "It was about 4% under the measured density in 32 chalcogenide glasses and films.", "g_per_cm3": 4.66}, "thermal_conductivity": {"method": "Calculated by the harmonic theory of Allen and Feldman, in r²SCAN+rVV10 without spin, by our plane-wave PAW DFT code. That relaxed the cell's atoms again at its volume, to 0.003 eV/Å, and found its force constants by perturbation theory, at 300 eV and Γ. They were interpolated to 4×4×4 wavevectors, with the long-ranged forces of the Born charges. A mode's diffusivity sums its couplings to the others by the heat flux, and we gave that sum's delta function a Gaussian's standard deviation of 0.39 meV, which is four spacings of the lower half of the modes. The modes have Bose–Einstein statistics, and the structure is frozen at every temperature. Anharmonicity, the long free paths of sound waves, any electrons' heat and a film's interfaces are left out.", "known_error": "It usually reads low, and it failed its check on changes. For about 35 chalcogenide glasses and films at room temperature, it gave a median of about 0.75 of the measured value, and 0.6 to 1.15 for eight in ten. Most bulk selenides read about 0.7, as did Ge₂Sb₂Te₅, the best-measured film, while one laboratory's films and two Te-rich glasses mostly read high. It followed the changes among bulk Ge–Ga–Se glasses, but among like tellurides it did worse than assuming none. Other temperatures are unchecked, and many such glasses soften or crystallise below 600 K.", "at_300_k_w_per_m_k": 0.131, "along_x_y_and_z_at_300_k_w_per_m_k": [0.117, 0.146, 0.131], "by_temperature_w_per_m_k": {"100 K": 0.121, "150 K": 0.127, "200 K": 0.129, "250 K": 0.13, "300 K": 0.131, "400 K": 0.132, "500 K": 0.132, "600 K": 0.132}}, "dielectric_response": {"method": "Perturbation theory in r²SCAN+rVV10 by our DFT code, on one shifted k-point, with the ions' part from the harmonic modes at Γ. One soft mode can dominate that part in a cell.", "known_error": "These weren't checked against measurements, and defect levels in a quenched cell's gap can inflate them. In 99 chalcogenide cells the electronic constant was a median 6% above that of a method in VASP, and the static one 9%. In this cell, the program warned that the k-points may be too few for this response.", "electronic_dielectric_constant": 12.3, "static_dielectric_constant": 21.4, "mean_born_charges_e": {"Ge": 2.51, "S": -1.83, "Te": -0.4}}, "run_times": ["r²SCAN+rVV10 relaxation, perturbation theory with a field and Allen–Feldman sums in our DFT code (100 atoms): 1,038 s on 16 vCPUs (AMD EPYC)."]}